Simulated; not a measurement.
{"formula": "V2Mo3Cr2", "space_group": "C2/m", "property": "magnetic ground state among collinear orders", "method": {"name": "r²SCAN", "program": "dft", "known_error": "On metals of V to Ni other than oxides and halides in our tests, it told rightly whether a magnet has a net moment or is an antiferromagnet in 82 of 96, made strong magnets' net moments 14% too large on average, and gave moments to 13 of 22 that have no magnetic order. Its competing phases and elements may have used any of our builds. Put on one zero, their energies agreed within 0.13 meV per atom in nine of ten, but about one magnetic run in fifty ended in another state."}, "notes": ["The moments are spins alone, and a site's is that within a sphere whose radius is about 0.4 of its atom's shortest bond.", "A label such as Mo2 counts that element's sites, in the structure's order.", "r²SCAN puts the magnetic metals Cr, Fe and Co too low in energy beside many of their compounds, so one that has been made can seem unstable, most of all where that element is among its competing phases.", "Plain r²SCAN's moments in the antiferromagnetic metals that we tested were about right where the measured ones are large, but 1 to 2 μB too high where those are about 2 μB or less. Plain r²SCAN also gives moments, small or large, to many metals that have no magnetic order."], "caution": "Some of these results are doubtful; see the notes after them.", "structure": {"cell": {"a": 9.585, "b": 3.045, "c": 6.863, "beta": 98.48}, "sites": [["V", "4i", 0.4279, 0, 0.2918], ["Mo", "2a", 0, 0, 0], ["Mo", "4i", 0.2858, 0, 0.8504], ["Cr", "4i", 0.1422, 0, 0.4317]], "relaxed_in": "r²SCAN", "starting_structure": "a calculated one from the Alexandria database"}, "values": {"magnetic_order": "antiferromagnetic", "kind_of_order_is_decided_in_this_method": true, "net_moment_μB_per_formula_unit": 0.0, "site_moments_μB": {"V": [1.09, -1.09], "Mo2": [0.34, -0.34], "Cr": [1.98, -1.98]}, "list_of_orders": [{"order": "the ground state's order (spins opposed in all of the Cr–V pairs at 2.60 Å, all of the Cr–Cr pairs at 2.63 Å and all of the V–V pairs at 4.43 Å)", "energy_meV_per_magnetic_atom": -87}, {"order": "spins opposed in all of the Cr–V pairs at 2.60 Å, all of the Cr–Cr pairs at 2.63 Å and none of the V–V pairs at 4.43 Å", "energy_meV_per_magnetic_atom": -58}, {"order": "spins opposed in all of the Cr–Cr pairs at 2.63 Å (0.1 μB on V and 1.2 μB on Cr)", "energy_meV_per_magnetic_atom": -10.7}, {"order": "no moments", "energy_meV_per_magnetic_atom": 0}]}, "ground_state": {"method": "r²SCAN", "program": "dft", "energy_above_hull_meV_per_atom": 96}, "notes_on_the_results": {"notes": ["By their coarse meshes of k-points, the list's energies can be several meV off.", "Spins are opposed in all of the Cr–V pairs at 2.60 Å and in all at 2.62 Å.", "This is the lowest state found from 26 collinear starts. The list's distances and energies, per V or Cr atom, are from rougher runs with fewer k-points, on one structure close to the final one. With the two compared states relaxed and with the full k-points, this state lies 50 meV per V or Cr atom below the state without moments."]}}